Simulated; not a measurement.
{"formula": "CoCl2", "space_group": "R-3m", "property": "infrared spectrum", "method": {"name": "r²SCAN+U+rVV10 (U = 2.3 eV on Co), from the harmonic vibrations at Γ and the Born charges, with those charges from Berry phases, and with the electronic permittivity in HSE06", "program": "dft", "known_error": "In our tests of r²SCAN on 200 measured infrared and Raman lines of 41 crystals, half of the frequencies were within 1.6% and nine in ten within 7%, soft ones worst, but no intensity was compared with a measurement; none of those tests was on a magnet."}, "notes": ["By symmetry, the optical modes are A1g + Eg, seen in Raman spectra alone; and A2u + Eu, seen in infrared spectra alone.", "Only a few kinds of bond are examined in naming a mode's motion, so it may also stretch others.", "The lines are at their harmonic, transverse frequencies. Stability away from Γ wasn't calculated. Intensities are areas, averaged over directions and for a mole of the formula as it's written. A relative one has the largest as 100, and is null where symmetry forbids the line. Brackets give the direction of the field that is absorbed. Only the main shares of the kinetic energy are given.", "The remaining notes are on the crystal's structure and ground state.", "In our tests on five chlorides and bromides, the gap in r²SCAN with a U was up to 1.5 eV too narrow.", "r²SCAN+U+rVV10 can choose the wrong magnetic order, or give one to a crystal that really has none."], "caution": "Some of these results are doubtful; see the notes after them.", "structure": {"cell": {"a": 3.555, "c": 17.174}, "sites": [["Co", "3a", 0, 0, 0], ["Cl", "6c", 0, 0, 0.2559]], "relaxed_in": "r²SCAN+U+rVV10 (U = 2.3 eV on Co)", "starting_structure": "a measured one from the Crystallography Open Database"}, "values": {"infrared_active_lines": 2, "strongest_line_cm-1": 220, "its_intensity_km_per_mol": 325, "total_intensity_km_per_mol": 379, "highest_polar_longitudinal_frequency_cm-1": 290, "lines": [{"frequency_cm-1": 164, "symmetry": "Eg", "relative_intensity": null, "raman_active": true, "kinetic_energy": "Cl 100%"}, {"frequency_cm-1": 220, "symmetry": "Eu (⊥ c)", "relative_intensity": 100, "raman_active": false, "kinetic_energy": "Co 55%, Cl 45%", "motion": "stretches Co–Cl"}, {"frequency_cm-1": 250, "symmetry": "A2u (∥ c)", "relative_intensity": 17, "raman_active": false, "kinetic_energy": "Co 55%, Cl 45%", "motion": "stretches Co–Cl"}, {"frequency_cm-1": 256, "symmetry": "A1g", "relative_intensity": null, "raman_active": true, "kinetic_energy": "Cl 100%"}]}, "ground_state": {"method": "r²SCAN+U+rVV10", "program": "dft", "energy_above_hull_meV_per_atom": 0, "magnetic_order": "antiferromagnetic"}, "notes_on_the_results": {"notes": ["Those differ slightly, which adds to the error of any difference between the runs, and can by itself fail a check.", "The field's k-mesh was a little too coarse. So HSE06's response is corrected by half of the change that PBEsol+U shows from that mesh to a converged one, since HSE06's electronic permittivity changed by about that share in our tests. Uncorrected, the mean electronic permittivity is 3.37. In our tests HSE06's electronic permittivity was 5% below the measured one in MnO, and 7 to 25% below PBEsol+U's in four oxides.", "The Born charges, as means over directions and each element's atoms, are 1.99 for Co and −0.99 for Cl. A line's dipole needn't follow from the mean Born charges, since their principal values run from 1.33 to 2.32 for Co."]}, "run_times": {"this_property": ["r²SCAN+U+rVV10 finite-difference Γ-point phonons with their ground state (6 atoms, 100 k-points, spin-polarised): 19 s on 16 vCPUs (AMD EPYC).", "r²SCAN+U+rVV10 single point with Berry-phase polarisation (6 atoms, 7×7×7 k-mesh, spin-polarised): 10 s on 4 vCPUs (AMD EPYC).", "r²SCAN+U+rVV10 single point with Berry-phase polarisation, 3 runs (6 atoms, 7×7×7 k-mesh, spin-polarised): 13 to 20 s each on 16 vCPUs (AMD EPYC), summing to 48 s.", "HSE06 single point (6 atoms, 16 k-points, spin-polarised): 19 s on 16 vCPUs (AMD EPYC).", "HSE06 DFPT permittivity and Born charges with their ground state (6 atoms, 16 k-points, spin-polarised): 2.5 min on 16 vCPUs (AMD EPYC).", "PBEsol+U single point, 5 runs (6 atoms, spin-polarised): from 4 s (100 k-points) to 9 s (432 k-points) on 4 vCPUs (AMD EPYC), summing to 28 s.", "PBEsol+U search for the lowest filling of the orbitals, 2 runs (6 atoms, 16 k-points, spin-polarised, light settings): 2 to 7 s each on 4 vCPUs.", "PBEsol+U single point with band energies, 2 runs (6 atoms, 432 k-points, spin-polarised): 11 s (bands at 61 k-points) and 12 s (bands at 21 k-points) on 4 vCPUs (AMD EPYC).", "PBEsol+U DFPT permittivity and Born charges with their ground state (6 atoms, 16 k-points, spin-polarised): 19 s on 4 vCPUs (AMD EPYC).", "PBEsol+U DFPT permittivity and Born charges with their ground state (6 atoms, 128 k-points, further k-points of its own for the field's response, spin-polarised): 50 s on 4 vCPUs (AMD EPYC).", "Together these used 73 vCPU-minutes."]}}